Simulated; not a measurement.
{"material": "amorphous Hf₀.₉Al₀.₁O₁.₉₅ on InAlAs₂", "family": "amorphous insulators on silicon, germanium and other cubic channels", "design": {"channel": "InAlAs2", "host": "Hf", "guest": "Al", "share": 0.1, "nitrogen": 0}, "what": "one periodic stack of amorphous Hf₀.₉Al₀.₁O₁.₉₅ and InAlAs₂(001), with two interfaces", "formula": "Al28Hf40In24As40O98", "method": "A stack is periodic, with two abrupt interfaces on InAlAs₂(001), and has no native oxide, interlayer, hydrogen or fixed charge. Both of the channel's faces end in Al and In. The insulator has just enough extra anions to take the electrons of the faces' cut bonds. The channel is an unstrained, ordered cell of eight atoms, and not a random alloy. The insulator was melted and quenched between the faces by the learned potential PET-MAD, with every mass set to 25 u, under restraints that keep the channel whole, its back bonds free of anions, the anions apart and the film unpolarised. Then r²SCAN relaxed it for up to about eight steps at one k-point, with the channel's inner planes held, and lined up the two sides by the potentials at their atoms. The insulator's edges are medians over 6 cells of the glass alone, which PET-MAD quenched and r²SCAN relaxed. They are from PBE0 with 1/ε∞ of exact exchange, in one snapshot of PET-MAD's zero-point and 300 K vibrations. The channel's edges are HSE06's at r²SCAN's lattice, with the valence edge raised as spin–orbit coupling raises r²SCAN's. The code is our DFT code, but for the channel's lattice and spin–orbit shift and the glass's ε∞, which are VASP's.", "check_against_measurements": {"summary": "This method failed its check, against internal photoemission from one group on 12 channels and photoemission from seven groups on silicon. Between channels, a change in the insulator's conduction edge over the channel's valence edge was 0.68 eV off (root mean square), where 0.5 was allowed and predicting no change gives 0.70. A change of insulator was 0.69 eV off for electrons, against 0.64, and 0.87 for holes, against 0.92. Without silica, both were about twice as far off as predicting no change. Against internal photoemission, the conduction edges of insulators other than silica lay 0.5 eV too low on silicon, on average, and 0.5 eV too high on germanium. Barriers for holes were 0.7 eV too high on average, and Al₂O₃'s and HfO₂'s on silicon 0.9 to 2.3 eV too high. Nine of the alloy channels weren't compared, SiGe among them. The channel's gap, which the barrier for electrons subtracts, is unchecked, as are the density, the permittivity and the bonds.", "properties": {}}, "caveats": ["The potential feels no long-range field, and it sets where the ions near the interface end up, and so the interface's dipole. Melting eight pairs again in r²SCAN moved their mean barriers by up to 0.7 eV, and the standard errors leave that out.", "A stack has a gap if r²SCAN gives it over 0.3 eV at its one k-point. The others are averaged in, and the mean is unsound if they are the majority.", "By our own rule, a cell is partly crystallised if its cations' strongest Bragg peak is over half a perfect crystal's. Glassy ones have 0.15 to 0.4 of it, and some lie between.", "The hybrid's gaps of these glasses can miss those of real films by about 2 eV either way. Silica's is 9.9 eV against a measured 8.9 (Afanas'ev and Stesmans, 2000)."], "this_stack": {"electron_barrier_ev": 1.838, "hole_barrier_ev": 2.87, "r2scan_gap_at_one_k_point_ev": 2.042}, "mean_of_all_stacks": {"electron_barrier_ev": 1.857, "hole_barrier_ev": 2.849, "percent_with_a_gap": 100.0}, "partly_crystallised": false, "strongest_bragg_peak_of_the_cations": 0.382, "mean_atom_of_the_channel_faces": {"bonds_to_insulator_anions": 2.062, "bonds_to_insulator_cations": 0.062, "bonds_along_the_face": 0.0, "share_with_under_four_bonds": 0.0}, "largest_force_left_ev_angstrom": 0.085, "quench_ps": 13.8, "structure_from_learned_potential": {"lattice_angstrom": [[11.771, 0.0, 0.0], [0.0, 11.771, 0.0], [0.0, 0.0, 30.428]], "sites_fractional": [["Al", 0.0162, 0.0077, 0.4894], ["In", 0.2317, 0.2237, 0.4734], ["Al", 1.0, 0.4973, 0.4989], ["In", 0.2396, 0.7375, 0.4859], ["Al", 0.4889, 0.9926, 0.4908], ["In", 0.778, 0.2716, 0.4782], ["Al", 0.5074, 0.5106, 0.4805], ["In", 0.7266, 0.7207, 0.4783], ["As", 0.1053, 0.3775, 0.4388], ["As", 0.3934, 0.1164, 0.4345], ["As", 0.1128, 0.8736, 0.4381], ["As", 0.3853, 0.6309, 0.4346], ["As", 0.6166, 0.3739, 0.4347], ["As", 0.8951, 0.1208, 0.4366], ["As", 0.6076, 0.8751, 0.4383], ["As", 0.8931, 0.6192, 0.4391], ["Al", 0.0009, 0.2513, 0.3873], ["In", 0.2491, 0.9956, 0.3875], ["Al", 0.9976, 0.7484, 0.3886], ["In", 0.2468, 0.4973, 0.389], ["Al", 0.5011, 0.2491, 0.3869], ["In", 0.7493, 0.9986, 0.3892], ["Al", 0.4996, 0.7534, 0.3866], ["In", 0.7543, 0.5027, 0.3874], ["As", 0.1142, 0.125, 0.3385], ["As", 0.3858, 0.375, 0.3385], ["As", 0.1142, 0.625, 0.3385], ["As", 0.3858, 0.875, 0.3385], ["As", 0.6142, 0.125, 0.3385], ["As", 0.8858, 0.375, 0.3385], ["As", 0.6142, 0.625, 0.3385], ["As", 0.8858, 0.875, 0.3385], ["Al", 0.0, 0.0, 0.2901], ["In", 0.25, 0.25, 0.2901], ["Al", 0.0, 0.5, 0.2901], ["In", 0.25, 0.75, 0.2901], ["Al", 0.5, 0.0, 0.2901], ["In", 0.75, 0.25, 0.2901], ["Al", 0.5, 0.5, 0.2901], ["In", 0.75, 0.75, 0.2901], ["As", 0.1142, 0.375, 0.2418], ["As", 0.3858, 0.125, 0.2418], ["As", 0.1142, 0.875, 0.2418], ["As", 0.3858, 0.625, 0.2418], ["As", 0.6142, 0.375, 0.2418], ["As", 0.8858, 0.125, 0.2418], ["As", 0.6142, 0.875, 0.2418], ["As", 0.8858, 0.625, 0.2418], ["Al", 0.0, 0.25, 0.1934], ["In", 0.25, 0.0, 0.1934], ["Al", 0.0, 0.75, 0.1934], ["In", 0.25, 0.5, 0.1934], ["Al", 0.5, 0.25, 0.1934], ["In", 0.75, 0.0, 0.1934], ["Al", 0.5, 0.75, 0.1934], ["In", 0.75, 0.5, 0.1934], ["As", 0.1142, 0.125, 0.1451], ["As", 0.3858, 0.375, 0.1451], ["As", 0.1142, 0.625, 0.1451], ["As", 0.3858, 0.875, 0.1451], ["As", 0.6142, 0.125, 0.1451], ["As", 0.8858, 0.375, 0.1451], ["As", 0.6142, 0.625, 0.1451], ["As", 0.8858, 0.875, 0.1451], ["Al", 0.9954, 0.0041, 0.0968], ["In", 0.2462, 0.2493, 0.0944], ["Al", 0.0043, 0.4994, 0.0959], ["In", 0.2536, 0.7439, 0.0973], ["Al", 0.4978, 0.0039, 0.0945], ["In", 0.7474, 0.2535, 0.0965], ["Al", 0.5012, 0.5039, 0.0971], ["In", 0.7432, 0.7583, 0.0943], ["As", 0.113, 0.3744, 0.0432], ["As", 0.3835, 0.1284, 0.0442], ["As", 0.1169, 0.8763, 0.0527], ["As", 0.3926, 0.627, 0.0472], ["As", 0.6159, 0.3848, 0.0484], ["As", 0.8838, 0.1317, 0.0476], ["As", 0.6169, 0.8938, 0.0426], ["As", 0.8905, 0.632, 0.0516], ["Al", 0.9763, 0.2622, 0.9933], ["In", 0.2583, 0.9798, 0.0005], ["Al", 0.0013, 0.7628, 0.0028], ["In", 0.2881, 0.4672, 0.0027], ["Al", 0.5062, 0.2614, 0.997], ["In", 0.7256, 0.0571, 0.9931], ["Al", 0.4895, 0.7715, 0.998], ["In", 0.7738, 0.4908, 0.004], ["Hf", 0.6216, 0.4033, 0.8556], ["O", 0.7317, 0.9605, 0.5918], ["O", 0.044, 0.1734, 0.9551], ["O", 0.3767, 0.8491, 0.9733], ["O", 0.1158, 0.6063, 0.5065], ["Hf", 0.2043, 0.0217, 0.839], ["O", 0.508, 0.4967, 0.5942], ["O", 0.9313, 0.9303, 0.5252], ["O", 0.5874, 0.405, 0.787], ["O", 0.0013, 0.4921, 0.5606], ["O", 0.065, 0.039, 0.605], ["Hf", 0.2815, 0.6973, 0.8312], ["Hf", 0.872, 0.2693, 0.6757], ["O", 0.7451, 0.2739, 0.6277], ["O", 0.3987, 0.6897, 0.7837], ["O", 0.124, 0.0951, 0.5111], ["O", 0.7827, 0.4861, 0.8472], ["O", 0.9175, 0.8522, 0.9689], ["Hf", 0.3624, 0.3275, 0.7154], ["O", 0.1604, 0.7447, 0.7841], ["Hf", 0.4532, 0.1268, 0.868], ["O", 0.7945, 0.5717, 0.9424], ["O", 0.1605, 0.9355, 0.9444], ["O", 0.1934, 0.0569, 0.7707], ["O", 0.7182, 0.3338, 0.9047], ["O", 0.5122, 0.2511, 0.5882], ["O", 0.2898, 0.8726, 0.8395], ["Hf", 0.7715, 0.1723, 0.8845], ["O", 0.4417, 0.8601, 0.6503], ["O", 0.4132, 0.4358, 0.5123], ["Al", 0.0562, 0.6421, 0.7942], ["O", 0.8776, 0.0939, 0.6741], ["O", 0.5256, 0.785, 0.5796], ["O", 0.6949, 0.2408, 0.827], ["Hf", 0.4068, 0.1472, 0.6355], ["O", 0.652, 0.4985, 0.6745], ["O", 0.7603, 0.7341, 0.5468], ["O", 0.3941, 0.6947, 0.8842], ["O", 0.3123, 0.679, 0.6862], ["O", 0.4117, 0.3557, 0.9706], ["O", 0.2622, 0.2775, 0.9014], ["Hf", 0.3267, 0.8515, 0.9086], ["O", 0.6015, 0.6024, 0.5086], ["O", 0.2393, 0.4229, 0.679], ["O", 0.5191, 0.029, 0.8161], ["Hf", 0.3702, 0.3731, 0.5677], ["Al", 0.8634, 0.0638, 0.7331], ["O", 0.0669, 0.929, 0.8123], ["Hf", 0.624, 0.6276, 0.5744], ["O", 0.3359, 0.1377, 0.6979], ["O", 0.2217, 0.2929, 0.7537], ["O", 0.3281, 0.4775, 0.8428], ["Hf", 0.0939, 0.261, 0.8945], ["O", 0.9535, 0.1779, 0.7486], ["Hf", 0.1922, 0.5784, 0.6995], ["O", 0.1134, 0.3205, 0.8323], ["O", 0.5281, 0.8531, 0.8868], ["Hf", 0.9812, 0.7196, 0.6573], ["O", 0.4805, 0.2115, 0.7524], ["O", 0.5908, 0.6038, 0.8316], ["Hf", 0.3873, 0.0592, 0.7586], ["O", 0.2589, 0.5163, 0.9364], ["Hf", 0.8749, 0.7228, 0.9207], ["O", 0.6776, 0.8507, 0.6948], ["Hf", 0.652, 0.1275, 0.5768], ["O", 0.2513, 0.7441, 0.5619], ["O", 0.6144, 0.0806, 0.8891], ["Hf", 0.6469, 0.2476, 0.7651], ["O", 0.9454, 0.8646, 0.8854], ["O", 0.8019, 0.0169, 0.845], ["O", 0.7668, 0.2345, 0.5467], ["O", 0.9343, 0.3942, 0.6355], ["O", 0.7596, 0.3008, 0.7215], ["Al", 0.6559, 0.929, 0.7448], ["O", 0.5297, 0.4982, 0.9007], ["Hf", 0.2072, 0.4237, 0.8013], ["Hf", 0.4131, 0.7956, 0.7115], ["O", 0.0326, 0.6685, 0.9594], ["O", 0.9213, 0.7098, 0.8024], ["O", 0.716, 0.0702, 0.7465], ["Hf", 0.1703, 0.1404, 0.5742], ["O", 0.9148, 0.2682, 0.8821], ["O", 0.3369, 0.0254, 0.8965], ["Hf", 0.3718, 0.4075, 0.9035], ["O", 0.5058, 0.9409, 0.7387], ["O", 0.9943, 0.7242, 0.5883], ["Hf", 0.7635, 0.6368, 0.8192], ["O", 0.7367, 0.7406, 0.8762], ["Hf", 0.1112, 0.1717, 0.7292], ["O", 0.0858, 0.0136, 0.6977], ["Hf", 0.8589, 0.3782, 0.5737], ["O", 0.1952, 0.7382, 0.8946], ["Hf", 0.1256, 0.6126, 0.5722], ["O", 0.3205, 0.0289, 0.5979], ["O", 0.5789, 0.0673, 0.5258], ["O", 0.1099, 0.5316, 0.7574], ["O", 0.0607, 0.262, 0.6767], ["Hf", 0.5179, 0.568, 0.7706], ["O", 0.6863, 0.7148, 0.6291], ["O", 0.3898, 0.9096, 0.519], ["Hf", 0.1232, 0.8934, 0.7475], ["O", 0.7282, 0.4817, 0.5842], ["Al", 0.9914, 0.0076, 0.6518], ["O", 0.3763, 0.4676, 0.7513], ["O", 0.0945, 0.5771, 0.6443], ["O", 0.0486, 0.4232, 0.9154], ["O", 0.5326, 0.671, 0.7167], ["Hf", 0.6066, 0.3882, 0.6308], ["O", 0.4855, 0.2936, 0.8717], ["O", 0.294, 0.9005, 0.7368], ["O", 0.881, 0.4004, 0.5063], ["O", 0.0819, 0.0832, 0.8785], ["O", 0.0917, 0.7563, 0.7032], ["O", 0.9204, 0.8766, 0.6409], ["Hf", 0.9997, 0.9916, 0.9292], ["O", 0.8803, 0.3649, 0.9728], ["O", 0.7078, 0.8569, 0.7944], ["O", 0.0615, 0.2699, 0.5811], ["Hf", 0.1163, 0.5901, 0.9096], ["O", 0.478, 0.31, 0.6669], ["O", 0.9173, 0.9345, 0.7527], ["O", 0.5684, 0.6972, 0.9602], ["Hf", 0.5591, 0.6759, 0.8968], ["Hf", 0.6345, 0.9406, 0.8496], ["O", 0.2312, 0.4713, 0.5854], ["O", 0.7037, 0.6075, 0.7598], ["O", 0.8349, 0.0687, 0.9351], ["Hf", 0.9005, 0.8929, 0.8181], ["Hf", 0.1151, 0.3752, 0.6278], ["O", 0.2702, 0.2521, 0.6188], ["Hf", 0.6993, 0.6517, 0.6935], ["O", 0.8666, 0.6435, 0.6898], ["O", 0.6032, 0.1702, 0.9751], ["Hf", 0.8655, 0.8494, 0.5734], ["O", 0.1376, 0.5772, 0.8376], ["O", 0.2886, 0.2462, 0.5367], ["O", 0.5571, 0.0543, 0.6292], ["Hf", 0.3697, 0.861, 0.58], ["Hf", 0.6122, 0.8784, 0.6329], ["O", 0.948, 0.605, 0.8842], ["Hf", 0.8726, 0.4332, 0.9065], ["O", 0.334, 0.1277, 0.8194]]}, "structure_after_r2scan": {"lattice_angstrom": [[11.771, 0.0, 0.0], [0.0, 11.771, 0.0], [0.0, 0.0, 30.428]], "sites_fractional": [["Al", 0.0182, 0.0085, 0.4873], ["In", 0.233, 0.2245, 0.4724], ["Al", 0.9996, 0.4965, 0.4987], ["In", 0.2367, 0.7339, 0.4835], ["Al", 0.4913, 0.9964, 0.4886], ["In", 0.7785, 0.2719, 0.4784], ["Al", 0.5074, 0.5101, 0.4793], ["In", 0.7271, 0.7217, 0.4792], ["As", 0.1051, 0.3767, 0.4385], ["As", 0.394, 0.1195, 0.4333], ["As", 0.1138, 0.8729, 0.4369], ["As", 0.3852, 0.6311, 0.4338], ["As", 0.617, 0.3723, 0.4349], ["As", 0.8949, 0.1224, 0.4361], ["As", 0.6095, 0.8746, 0.4381], ["As", 0.8925, 0.6208, 0.4395], ["Al", 0.0011, 0.2516, 0.3869], ["In", 0.2505, 0.9966, 0.3872], ["Al", 0.9971, 0.7482, 0.3882], ["In", 0.2465, 0.4966, 0.3888], ["Al", 0.5017, 0.2502, 0.3861], ["In", 0.75, 0.999, 0.3891], ["Al", 0.5003, 0.7539, 0.3863], ["In", 0.7544, 0.5025, 0.3879], ["As", 0.1142, 0.125, 0.3385], ["As", 0.3858, 0.375, 0.3385], ["As", 0.1142, 0.625, 0.3385], ["As", 0.3858, 0.875, 0.3385], ["As", 0.6142, 0.125, 0.3385], ["As", 0.8858, 0.375, 0.3385], ["As", 0.6142, 0.625, 0.3385], ["As", 0.8858, 0.875, 0.3385], ["Al", 0.0, 0.0, 0.2901], ["In", 0.25, 0.25, 0.2901], ["Al", 0.0, 0.5, 0.2901], ["In", 0.25, 0.75, 0.2901], ["Al", 0.5, 0.0, 0.2901], ["In", 0.75, 0.25, 0.2901], ["Al", 0.5, 0.5, 0.2901], ["In", 0.75, 0.75, 0.2901], ["As", 0.1142, 0.375, 0.2418], ["As", 0.3858, 0.125, 0.2418], ["As", 0.1142, 0.875, 0.2418], ["As", 0.3858, 0.625, 0.2418], ["As", 0.6142, 0.375, 0.2418], ["As", 0.8858, 0.125, 0.2418], ["As", 0.6142, 0.875, 0.2418], ["As", 0.8858, 0.625, 0.2418], ["Al", 0.0, 0.25, 0.1934], ["In", 0.25, 0.0, 0.1934], ["Al", 0.0, 0.75, 0.1934], ["In", 0.25, 0.5, 0.1934], ["Al", 0.5, 0.25, 0.1934], ["In", 0.75, 0.0, 0.1934], ["Al", 0.5, 0.75, 0.1934], ["In", 0.75, 0.5, 0.1934], ["As", 0.1142, 0.125, 0.1451], ["As", 0.3858, 0.375, 0.1451], ["As", 0.1142, 0.625, 0.1451], ["As", 0.3858, 0.875, 0.1451], ["As", 0.6142, 0.125, 0.1451], ["As", 0.8858, 0.375, 0.1451], ["As", 0.6142, 0.625, 0.1451], ["As", 0.8858, 0.875, 0.1451], ["Al", 0.9946, 0.0034, 0.0966], ["In", 0.2449, 0.2511, 0.0952], ["Al", 0.0032, 0.499, 0.0955], ["In", 0.2526, 0.7439, 0.0977], ["Al", 0.4999, 0.0012, 0.095], ["In", 0.7478, 0.2535, 0.0961], ["Al", 0.5023, 0.5012, 0.0969], ["In", 0.7435, 0.7575, 0.0947], ["As", 0.1107, 0.3726, 0.0427], ["As", 0.3851, 0.1284, 0.0468], ["As", 0.1096, 0.8692, 0.0524], ["As", 0.3881, 0.6215, 0.0482], ["As", 0.6164, 0.3835, 0.0469], ["As", 0.8806, 0.1277, 0.047], ["As", 0.6138, 0.8864, 0.0423], ["As", 0.8857, 0.6283, 0.0505], ["Al", 0.9707, 0.2615, 0.9939], ["In", 0.2575, 0.9804, 0.0069], ["Al", 0.997, 0.7518, 0.0013], ["In", 0.2876, 0.4623, 0.002], ["Al", 0.5068, 0.254, 0.998], ["In", 0.7204, 0.0492, 0.9936], ["Al", 0.4826, 0.7622, 0.9993], ["In", 0.7655, 0.4966, 0.9994], ["Hf", 0.6216, 0.3938, 0.8567], ["O", 0.734, 0.9605, 0.5892], ["O", 0.0374, 0.1693, 0.9563], ["O", 0.3661, 0.8421, 0.9785], ["O", 0.1165, 0.6033, 0.5051], ["Hf", 0.187, 0.0195, 0.8352], ["O", 0.5079, 0.4945, 0.5934], ["O", 0.9334, 0.9284, 0.5222], ["O", 0.5892, 0.3994, 0.7886], ["O", 0.0013, 0.4936, 0.5602], ["O", 0.0598, 0.0402, 0.6017], ["Hf", 0.2755, 0.7093, 0.8356], ["Hf", 0.8761, 0.2664, 0.6764], ["O", 0.7466, 0.2759, 0.6286], ["O", 0.4105, 0.6647, 0.8026], ["O", 0.1262, 0.0953, 0.5093], ["O", 0.7927, 0.459, 0.8449], ["O", 0.9164, 0.8422, 0.9668], ["Hf", 0.3657, 0.3302, 0.715], ["O", 0.172, 0.7375, 0.7813], ["Hf", 0.4529, 0.1093, 0.8695], ["O", 0.7881, 0.5745, 0.936], ["O", 0.1555, 0.9331, 0.9485], ["O", 0.187, 0.0518, 0.7687], ["O", 0.7177, 0.323, 0.9054], ["O", 0.5132, 0.2518, 0.587], ["O", 0.2768, 0.8799, 0.846], ["Hf", 0.7688, 0.1619, 0.8834], ["O", 0.4384, 0.8624, 0.6448], ["O", 0.414, 0.4352, 0.5111], ["Al", 0.0702, 0.6313, 0.7911], ["O", 0.8796, 0.0908, 0.6723], ["O", 0.5255, 0.7883, 0.5746], ["O", 0.6965, 0.2296, 0.8257], ["Hf", 0.4048, 0.1467, 0.6351], ["O", 0.6365, 0.5031, 0.676], ["O", 0.7629, 0.734, 0.5478], ["O", 0.3848, 0.715, 0.8923], ["O", 0.3171, 0.6802, 0.6878], ["O", 0.4089, 0.3459, 0.9726], ["O", 0.261, 0.2508, 0.9045], ["Hf", 0.2934, 0.8567, 0.9179], ["O", 0.6024, 0.6014, 0.5072], ["O", 0.2439, 0.4232, 0.678], ["O", 0.5103, 0.0147, 0.8145], ["Hf", 0.3724, 0.3716, 0.5666], ["Al", 0.8703, 0.0595, 0.7322], ["O", 0.0659, 0.9134, 0.8101], ["Hf", 0.6213, 0.6235, 0.5736], ["O", 0.3297, 0.138, 0.6969], ["O", 0.2268, 0.2875, 0.7527], ["O", 0.3299, 0.433, 0.8433], ["Hf", 0.093, 0.249, 0.8964], ["O", 0.962, 0.1757, 0.7435], ["Hf", 0.1956, 0.5786, 0.6986], ["O", 0.1131, 0.305, 0.8332], ["O", 0.5886, 0.8159, 0.8802], ["Hf", 0.9799, 0.7143, 0.6551], ["O", 0.4823, 0.2078, 0.7521], ["O", 0.6135, 0.5882, 0.8372], ["Hf", 0.3889, 0.0585, 0.7599], ["O", 0.2608, 0.5032, 0.9342], ["Hf", 0.8851, 0.7176, 0.9151], ["O", 0.6736, 0.8532, 0.6898], ["Hf", 0.6505, 0.1292, 0.5756], ["O", 0.252, 0.7445, 0.5591], ["O", 0.6168, 0.0665, 0.886], ["Hf", 0.65, 0.2463, 0.7643], ["O", 0.9599, 0.8654, 0.8847], ["O", 0.8086, 0.0079, 0.843], ["O", 0.7681, 0.2355, 0.547], ["O", 0.9369, 0.3925, 0.6355], ["O", 0.7638, 0.3039, 0.7215], ["Al", 0.6563, 0.9355, 0.7388], ["O", 0.5195, 0.483, 0.8999], ["Hf", 0.2068, 0.4092, 0.8026], ["Hf", 0.4164, 0.8067, 0.7059], ["O", 0.0308, 0.657, 0.9578], ["O", 0.9347, 0.6901, 0.7945], ["O", 0.7213, 0.0735, 0.7431], ["Hf", 0.1707, 0.1403, 0.5725], ["O", 0.9139, 0.2566, 0.8822], ["O", 0.3595, 0.0113, 0.9071], ["Hf", 0.371, 0.3811, 0.9046], ["O", 0.5071, 0.9519, 0.7329], ["O", 0.9978, 0.7241, 0.5864], ["Hf", 0.7837, 0.6113, 0.8175], ["O", 0.7946, 0.7506, 0.8575], ["Hf", 0.1217, 0.1658, 0.724], ["O", 0.0906, 0.0061, 0.6938], ["Hf", 0.8599, 0.3784, 0.5743], ["O", 0.1795, 0.7298, 0.895], ["Hf", 0.1285, 0.6119, 0.5708], ["O", 0.317, 0.0309, 0.596], ["O", 0.5812, 0.0713, 0.5235], ["O", 0.1168, 0.5212, 0.7552], ["O", 0.0668, 0.2574, 0.673], ["Hf", 0.5247, 0.5663, 0.7748], ["O", 0.669, 0.7083, 0.6291], ["O", 0.3893, 0.9161, 0.5161], ["Hf", 0.1197, 0.8866, 0.7453], ["O", 0.7286, 0.4824, 0.5851], ["Al", 0.9917, 0.005, 0.6495], ["O", 0.3901, 0.4687, 0.7489], ["O", 0.0973, 0.5753, 0.6427], ["O", 0.0488, 0.4102, 0.916], ["O", 0.5305, 0.6874, 0.7249], ["Hf", 0.6075, 0.3888, 0.6316], ["O", 0.4916, 0.2749, 0.8743], ["O", 0.297, 0.8976, 0.737], ["O", 0.8807, 0.4006, 0.5065], ["O", 0.0761, 0.0746, 0.8793], ["O", 0.0899, 0.7487, 0.7018], ["O", 0.9225, 0.873, 0.6391], ["Hf", 0.9914, 0.9864, 0.9306], ["O", 0.8762, 0.3656, 0.9726], ["O", 0.7093, 0.864, 0.786], ["O", 0.0641, 0.2728, 0.5787], ["Hf", 0.1165, 0.575, 0.909], ["O", 0.4801, 0.3047, 0.6663], ["O", 0.9247, 0.9297, 0.7511], ["O", 0.5585, 0.6861, 0.9612], ["Hf", 0.5399, 0.6609, 0.8983], ["Hf", 0.6435, 0.9336, 0.8429], ["O", 0.2331, 0.4707, 0.5837], ["O", 0.7066, 0.6004, 0.7597], ["O", 0.8301, 0.0594, 0.9349], ["Hf", 0.8969, 0.8732, 0.8178], ["Hf", 0.1177, 0.3754, 0.6263], ["O", 0.2718, 0.2524, 0.617], ["Hf", 0.6911, 0.6554, 0.6945], ["O", 0.8568, 0.645, 0.6849], ["O", 0.6015, 0.1637, 0.9741], ["Hf", 0.8711, 0.8505, 0.5715], ["O", 0.1505, 0.5692, 0.8365], ["O", 0.2906, 0.2452, 0.5353], ["O", 0.5544, 0.0526, 0.6261], ["Hf", 0.3687, 0.8639, 0.5761], ["Hf", 0.6122, 0.8777, 0.6272], ["O", 0.9534, 0.5892, 0.8809], ["Hf", 0.8734, 0.4198, 0.9052], ["O", 0.3286, 0.1153, 0.8217]]}, "definitions": "The barrier for holes is the channel's valence edge less the insulator's, and that for electrons is the insulator's conduction edge less the channel's. By our own rule, the glass's valence edge passes over one filled level for every 20 anions, which in oxides usually puts it 0.2 to 0.7 eV under the highest, and with nitrogen can put it further. Its conduction edge passes over up to as many empty levels that are spread over fewer than ten atoms.", "run_times": ["r²SCAN and HSE06 on the channel's crystal in our DFT code (8 atoms): 322 s on 16 vCPUs (Intel Xeon).", "melt, quench and vibrations of the glass with PET-MAD, 6 runs (103 atoms): 2,058 to 2,235 s each on 4 vCPUs (AMD EPYC).", "r²SCAN relaxation of the glass in our DFT code, 6 runs (103 atoms): 117 to 565 s each on 16 vCPUs (AMD EPYC, Intel Xeon).", "levels of the glass in our DFT code, once with HSE06 and twice with dielectric-dependent PBE0, 6 runs (103 atoms): 446 to 1,844 s each on 16 vCPUs (AMD EPYC, Intel Xeon).", "melt and quench of the insulator on the channel with PET-MAD, 10 runs (230 atoms): 615 to 1,079 s each on 16 vCPUs (AMD EPYC, Intel Xeon).", "r²SCAN relaxation of the stack in our DFT code, 10 runs (230 atoms): 261 to 886 s each on 16 vCPUs (AMD EPYC, Intel Xeon)."]}